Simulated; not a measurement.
{"material": "amorphous SiO₂/largely crystalline HfO₂ with an oxide layer of In", "family": "dipole layers between amorphous silica and largely crystalline hafnia", "design": {"dopant": "In", "codopant": null, "share": 50}, "added_cations_1e14_per_cm2": {"In": 7.26}, "method": "Learned potentials made this structure. NEP89 quenched the two films, and PET-MAD relaxed them, and then, with every mass set to 25 u, melted the middle of the stack at 5000 K, held it at 3200 K for 4.5 ps, cooled it to 1400 K in 9 ps and then to 100 K, and relaxed it. r²SCAN at 500 eV (PAW, Γ point, dipole correction) then relaxed it for up to 12 steps, towards 0.12 eV/Å. Atoms tagged 0 stayed where the potentials put them, and those tagged 2 moved as one body. The undoped stacks' and crystalline oxides' values were calculated beforehand in the DFT code, with the same PAW files. A threshold shift is the vacuum step of a blank, which is the same stack with a layer of HfO₂, less this stack's.", "check_against_measurements": "This method missed its check: for six elements, differences between mean shifts were 0.32 V off, where 0.25 was allowed and predicting no change gives 0.44. That supports a large change's direction, and not its size. The other quantities are unchecked. No measured shift was compared for In.", "limits": "There is no silicon channel, gate metal or fixed charge, and the layer was put at the interface by hand. The potentials have no explicit long-range electrostatics. PET-MAD's energies favour large dipoles more than r²SCAN's do, so it probably exaggerates differences between layers. The slab's free faces can set its gap. The melt's height is fixed by an assumed volume for each oxide, which the added thickness mostly repeats.", "note": "This is one small glass. Its step scatters from glass to glass by 0.6 to 1.2 V, depending on the layer, so only the mean of many is a prediction. A state's shares are as the DFT code divides it among the atoms, and another division would give other shares.", "zero_of_the_shifts": "The blank only adds HfO₂ to HfO₂, which should shift nothing, yet its vacuum step lies 0.26 ± 0.05 V from that of the stack with no layer, for an unknown cause. So the zero of these shifts is unsure by about that much, and those from the blank were mostly more negative than the measured ones. This layer's mean shift is negative from the blank and positive from the stack with no layer, so the calculation doesn't show which way it moves a threshold.", "threshold_shift_of_all_cells_V": {"mean": -0.026, "standard_error": 0.066, "cells": 124, "mean_from_the_stack_with_no_layer": 0.25}, "r2SCAN": {"vacuum_step_hafnia_less_silica_eV": -0.7, "slab_gap_eV": 2.788, "highest_filled_state_shares": {"O": 0.95, "Si": 0.0, "Hf": 0.05, "In": 0.0}, "lowest_empty_state_shares": {"O": 0.57, "Si": 0.04, "Hf": 0.05, "In": 0.35}, "threshold_shift_V": -0.074, "largest_force_left_eV_per_angstrom": 0.113, "dopants": {"In": {"effective_coordination_number": 5.15, "oxygen_bond_angstrom": 2.166, "share_of_its_oxygens_on_Si": 0.47, "share_of_its_oxygens_on_Hf": 0.63}}, "Si_O_Si_bridges": 40, "oxygens_on_one_Si": 16, "O_O_bonds": 0}, "structure_from_the_learned_potentials": {"cell_angstrom": [10.5, 10.5, 29.0], "elements": "O O O O O O Si O O O O Si O Si O O O O O O Si Si O O O Si O O Si Si O O Si O O O Si Si O O O Si O Si O Si O O O O O Si Si Si O O Si Si O Si O Si O Si O O O Si O O O Si O O O Hf O O O Hf Hf Hf O O O Hf Hf O O O O O O O O O O O Hf O O Hf O Hf O Hf O O Hf Hf O O Hf O O Hf Hf Hf O O O O O Hf Hf Hf O O O O O O Hf O O O Hf Hf O O Hf Hf O O O O O In In O O In O O In In O O O In In In O O", "tags": "10001101011011010100010001101011110100110100101110011000110110110010001012112222121121221212222111111221211221212112211222212111121221121112221211111111111111111111", "positions_angstrom": [[0.693, 10.337, 13.463], [0.661, 9.747, 8.345], [6.392, 0.08, 6.081], [7.056, 6.276, 7.97], [9.31, 3.306, 11.104], [6.906, 4.278, 10.061], [3.548, 4.322, 8.592], [0.472, 0.619, 16.05], [1.014, 5.761, 5.723], [9.141, 0.864, 11.909], [7.345, 7.151, 13.036], [2.032, 4.522, 6.022], [3.758, 3.92, 12.073], [7.422, 8.837, 9.798], [0.21, 8.219, 6.227], [8.719, 1.627, 9.42], [8.786, 9.761, 7.07], [3.768, 5.366, 9.797], [6.623, 9.384, 8.495], [3.448, 2.837, 9.24], [7.683, 5.137, 8.901], [6.093, 7.418, 11.977], [4.848, 4.446, 7.623], [6.923, 8.059, 6.145], [3.56, 4.6, 5.37], [9.856, 6.923, 9.539], [6.89, 2.186, 11.473], [0.083, 6.417, 8.134], [1.492, 10.4, 9.651], [8.781, 2.547, 8.095], [4.096, 7.511, 15.946], [2.707, 6.398, 11.908], [1.994, 9.86, 12.575], [5.239, 6.041, 12.023], [0.452, 0.403, 5.967], [0.801, 4.694, 12.51], [10.4, 6.648, 6.524], [6.131, 1.59, 6.648], [0.408, 6.873, 10.76], [9.123, 9.39, 14.882], [1.228, 3.154, 5.573], [1.104, 6.242, 12.073], [7.602, 1.926, 7.207], [0.953, 1.858, 6.534], [8.968, 8.329, 9.516], [5.069, 4.354, 6.016], [8.755, 5.828, 9.895], [5.416, 8.691, 12.676], [7.674, 4.359, 12.803], [2.431, 1.623, 7.143], [10.278, 2.245, 7.588], [9.734, 1.776, 10.689], [7.687, 3.62, 11.38], [3.51, 1.493, 8.335], [5.62, 2.829, 5.696], [5.017, 1.381, 7.801], [7.508, 0.758, 11.881], [5.389, 8.441, 16.211], [8.871, 6.285, 6.038], [3.868, 5.367, 11.418], [0.705, 1.268, 10.204], [7.275, 6.494, 6.379], [6.573, 7.616, 10.455], [0.182, 9.958, 14.939], [2.263, 4.556, 7.634], [8.531, 4.134, 7.963], [7.271, 10.022, 10.88], [10.399, 9.663, 6.9], [6.222, 5.468, 5.624], [3.064, 0.186, 9.144], [3.056, 0.59, 12.446], [7.186, 9.444, 6.96], [7.371, 3.846, 18.962], [4.053, 10.26, 23.618], [7.447, 9.173, 19.611], [9.208, 7.983, 19.527], [9.289, 2.613, 21.617], [7.549, 7.82, 23.573], [7.555, 10.262, 23.621], [5.8, 3.861, 23.201], [1.683, 2.3, 16.101], [7.552, 1.202, 22.096], [5.889, 6.295, 18.06], [9.279, 9.309, 17.779], [4.05, 2.567, 23.568], [0.541, 0.013, 18.304], [4.055, 6.447, 22.095], [9.302, 0.083, 21.807], [4.036, 3.86, 18.726], [4.049, 5.01, 23.626], [0.508, 6.648, 19.823], [2.295, 2.607, 21.615], [0.555, 5.007, 23.63], [9.297, 7.861, 21.615], [5.804, 0.084, 21.803], [5.351, 9.814, 15.312], [6.075, 4.74, 16.062], [7.573, 6.695, 20.027], [2.303, 2.857, 19.363], [2.337, 1.348, 17.909], [7.662, 1.449, 19.978], [5.804, 9.112, 23.193], [5.798, 2.61, 21.612], [2.215, 7.242, 14.963], [7.55, 5.012, 23.63], [9.298, 2.872, 19.369], [4.048, 6.701, 20.025], [0.545, 2.565, 23.571], [9.299, 3.862, 23.205], [5.77, 7.72, 19.524], [5.804, 5.331, 21.811], [3.926, 1.464, 19.951], [7.552, 6.45, 22.1], [9.291, 1.348, 18.038], [1.789, 3.817, 17.44], [2.306, 9.109, 23.193], [0.556, 6.444, 22.098], [7.619, 0.217, 18.408], [3.019, 5.358, 14.987], [2.311, 7.856, 21.608], [7.544, 2.568, 23.573], [4.059, 7.818, 23.566], [9.303, 5.335, 21.818], [2.367, 7.883, 19.477], [4.052, 1.198, 22.093], [0.563, 5.392, 18.09], [2.398, 6.444, 17.992], [0.585, 6.174, 16.036], [0.593, 1.415, 19.848], [0.56, 7.815, 23.565], [5.818, 1.076, 18.044], [2.303, 5.329, 21.808], [9.303, 9.113, 23.198], [0.69, 6.964, 13.487], [2.341, 9.375, 18.017], [0.553, 10.256, 23.624], [7.564, 5.228, 17.503], [4.022, 0.027, 18.465], [0.477, 9.13, 19.72], [2.3, 0.081, 21.804], [0.551, 1.197, 22.098], [2.301, 3.86, 23.201], [4.11, 9.186, 19.862], [5.804, 7.859, 21.608], [1.566, 9.483, 11.018], [9.431, 4.14, 17.706], [2.723, 8.751, 13.555], [2.549, 3.72, 13.654], [10.198, 5.033, 14.362], [0.888, 8.68, 15.667], [9.114, 6.652, 17.93], [7.216, 9.025, 14.089], [0.588, 3.97, 19.665], [6.838, 7.787, 15.778], [6.77, 5.466, 14.259], [4.097, 5.381, 17.102], [8.542, 5.735, 15.392], [0.646, 3.273, 14.734], [6.806, 0.409, 13.309], [5.681, 2.779, 19.457], [9.451, 7.669, 16.143], [4.576, 10.452, 13.537], [5.462, 8.992, 17.748], [3.208, 2.159, 14.943]]}, "structure_after_r2SCAN": {"cell_angstrom": [10.5, 10.5, 29.0], "elements": "O O O O O O Si O O O O Si O Si O O O O O O Si Si O O O Si O O Si Si O O Si O O O Si Si O O O Si O Si O Si O O O O O Si Si Si O O Si Si O Si O Si O Si O O O Si O O O Si O O O Hf O O O Hf Hf Hf O O O Hf Hf O O O O O O O O O O O Hf O O Hf O Hf O Hf O O Hf Hf O O Hf O O Hf Hf Hf O O O O O Hf Hf Hf O O O O O O Hf O O O Hf Hf O O Hf Hf O O O O O In In O O In O O In In O O O In In In O O", "tags": "10001101011011010100010001101011110100110100101110011000110110110010001012112222121121221212222111111221211221212112211222212111121221121112221211111111111111111111", "positions_angstrom": [[0.661, 10.15, 13.275], [0.661, 9.747, 8.345], [6.392, 0.08, 6.081], [7.056, 6.276, 7.97], [9.348, 3.288, 10.97], [6.902, 4.291, 10.058], [3.548, 4.322, 8.592], [0.352, 0.442, 15.793], [1.014, 5.761, 5.723], [9.117, 0.912, 11.924], [7.318, 7.169, 12.855], [2.032, 4.522, 6.022], [3.872, 3.833, 12.03], [7.404, 8.837, 9.801], [0.21, 8.219, 6.227], [8.724, 1.561, 9.384], [8.786, 9.761, 7.07], [3.778, 5.366, 9.79], [6.623, 9.384, 8.495], [3.448, 2.837, 9.24], [7.683, 5.137, 8.901], [6.011, 7.462, 11.895], [4.848, 4.446, 7.623], [6.923, 8.059, 6.145], [3.56, 4.6, 5.37], [9.848, 6.919, 9.527], [6.906, 2.231, 11.441], [0.083, 6.417, 8.134], [1.508, 10.354, 9.639], [8.781, 2.547, 8.095], [3.921, 7.436, 15.777], [2.683, 6.255, 11.92], [2.008, 9.63, 12.471], [5.226, 6.03, 12.02], [0.452, 0.403, 5.967], [0.816, 4.506, 12.272], [10.4, 6.648, 6.524], [6.131, 1.59, 6.648], [0.451, 6.817, 10.681], [9.005, 9.235, 14.622], [1.228, 3.154, 5.573], [1.073, 6.087, 11.97], [7.602, 1.926, 7.207], [0.953, 1.858, 6.534], [8.949, 8.316, 9.53], [5.069, 4.354, 6.016], [8.749, 5.826, 9.898], [5.333, 8.734, 12.597], [7.873, 4.374, 12.754], [2.431, 1.623, 7.143], [10.278, 2.245, 7.588], [9.741, 1.729, 10.652], [7.756, 3.628, 11.324], [3.51, 1.493, 8.335], [5.62, 2.829, 5.696], [5.017, 1.381, 7.801], [7.486, 0.795, 11.869], [5.24, 8.312, 15.976], [8.871, 6.285, 6.038], [3.888, 5.299, 11.407], [0.715, 1.203, 10.224], [7.275, 6.494, 6.379], [6.478, 7.634, 10.366], [0.062, 9.759, 14.706], [2.263, 4.556, 7.634], [8.531, 4.134, 7.963], [7.294, 10.008, 10.911], [10.399, 9.663, 6.9], [6.222, 5.468, 5.624], [3.064, 0.186, 9.144], [3.048, 0.362, 12.316], [7.186, 9.444, 6.96], [7.226, 3.594, 18.698], [3.886, 9.984, 23.309], [7.317, 8.921, 19.381], [9.045, 7.724, 19.234], [9.122, 2.338, 21.308], [7.382, 7.544, 23.264], [7.388, 9.987, 23.312], [5.633, 3.585, 22.892], [1.646, 2.041, 15.819], [7.384, 0.927, 21.787], [5.725, 6.065, 17.756], [9.089, 9.037, 17.476], [3.883, 2.292, 23.259], [0.371, -0.246, 18.003], [3.888, 6.172, 21.786], [9.135, -0.192, 21.498], [3.867, 3.595, 18.457], [3.882, 4.735, 23.317], [0.37, 6.381, 19.522], [2.128, 2.331, 21.306], [0.388, 4.731, 23.322], [9.13, 7.585, 21.306], [5.637, -0.191, 21.494], [5.228, 9.768, 15.222], [6.002, 4.511, 15.781], [7.411, 6.412, 19.7], [2.124, 2.59, 19.087], [2.21, 1.09, 17.603], [7.486, 1.187, 19.675], [5.637, 8.837, 22.884], [5.631, 2.335, 21.304], [2.084, 7.024, 14.874], [7.383, 4.736, 23.321], [9.125, 2.59, 19.063], [3.882, 6.43, 19.7], [0.378, 2.289, 23.262], [9.132, 3.586, 22.896], [5.616, 7.462, 19.235], [5.636, 5.056, 21.502], [3.748, 1.195, 19.66], [7.385, 6.175, 21.792], [9.098, 1.06, 17.748], [1.631, 3.531, 17.148], [2.139, 8.834, 22.884], [0.389, 6.169, 21.789], [7.421, -0.076, 18.124], [2.985, 5.152, 14.858], [2.144, 7.581, 21.3], [7.377, 2.293, 23.264], [3.892, 7.542, 23.257], [9.136, 5.059, 21.509], [2.205, 7.625, 19.169], [3.885, 0.923, 21.784], [0.396, 5.127, 17.791], [2.227, 6.233, 17.631], [0.432, 5.887, 15.775], [0.444, 1.149, 19.528], [0.393, 7.54, 23.256], [5.645, 0.864, 17.769], [2.136, 5.053, 21.499], [9.136, 8.838, 22.889], [0.518, 6.712, 13.363], [2.19, 9.134, 17.739], [0.386, 9.98, 23.315], [7.434, 4.981, 17.25], [3.874, -0.217, 18.192], [0.303, 8.871, 19.408], [2.133, -0.195, 21.496], [0.384, 0.921, 21.789], [2.134, 3.585, 22.892], [3.958, 8.913, 19.552], [5.638, 7.584, 21.3], [1.572, 9.327, 10.899], [9.272, 3.863, 17.396], [2.564, 8.457, 13.444], [2.486, 3.62, 13.466], [9.987, 4.769, 14.058], [0.71, 8.478, 15.492], [8.992, 6.392, 17.655], [7.072, 9.026, 13.915], [0.419, 3.702, 19.368], [6.616, 7.608, 15.443], [6.648, 5.5, 14.072], [3.979, 5.12, 16.884], [8.412, 5.583, 15.195], [0.625, 3.074, 14.476], [6.726, 0.502, 13.283], [5.528, 2.53, 19.168], [9.322, 7.434, 15.857], [4.527, 10.805, 13.616], [5.45, 8.8, 17.522], [3.263, 1.91, 14.682]]}, "run_times": ["melt and quench of 2 cells with the learned potential PET-MAD, 64 runs (164 atoms): 2,241 to 4,167 s each on 4 vCPUs (AMD EPYC, Intel Xeon).", "r²SCAN relaxation, 127 runs (164 atoms): 98 to 1,196 s each on 16 vCPUs (AMD EPYC, Intel Xeon).", "HSE06 single point, 4 runs (164 atoms): 420 to 508 s each on 16 vCPUs (AMD EPYC)."]}